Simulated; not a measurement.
{"formula": "Zr6GaP2", "space_group": "P-62m", "property": "Bader charges", "method": {"name": "r²SCAN, with Bader's analysis of the density", "program": "our DFT code", "known_error": "In our tests on over 100 crystals, our DFT code's and VASP's mean charges of an element differed by 0.01 e in the median, and by about 0.3 e at most, in perchlorates, where our DFT code's match a calculation with all the electrons."}, "notes": ["A Bader charge is not an oxidation state: in a salt it's usually smaller, and in an alloy it also counts how the atoms share the space.", "Our own script averages the atoms' charges, and gives any maximum of the density on a bond between two like atoms of a non-metal or metalloid to those atoms.", "Electrons between the atoms, as in an electride, count as an atom's unless the density has a maximum there."], "values": {"mean_charges_e": {"Zr": 0.97, "Ga": -1.85, "P": -1.98}, "mean_basin_volumes_Å3": {"Zr": 17.3, "Ga": 21.8, "P": 24.2}}, "structure": {"cell": {"a": 7.26, "c": 3.818}, "sites": [["Zr", "3f", 0.4136, 0, 0], ["Zr", "3g", 0.742, 0, 0.5], ["Ga", "1a", 0, 0, 0], ["P", "2d", "1/3", "2/3", 0.5]], "relaxed_in": "r²SCAN", "starting_structure": "a calculated one from the Alexandria database"}, "ground_state": {"method": "r²SCAN", "program": "our DFT code", "energy_above_hull_meV_per_atom": 48, "magnetic_order": "none"}, "run_times": {"this_property": ["Our DFT code, r²SCAN single point with Bader charges (9 atoms, 637 k-points): 42 s on 4 vCPUs (AMD EPYC)."]}}